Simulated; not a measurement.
{"series": "desorption of a radical, as the crystal changes (reaction: C₂H₅* → C₂H₅(g); face: (001)-c(4×4)β; cover of the other sites: none; other atom's group: nothing; at a surface As atom)", "what_changes": "the crystal", "about": "These values are gathered from the members' own records, and the series may have further members that aren't given here. A pair of members is compared in the methods that have both. The methods disagree on it if two put it in opposite orders, each by more than any stated margin, and it's otherwise too close to tell if one is within that margin. Signs are counted likewise. A percentage is null where the mean size is within the margin. Agreement between methods doesn't show that they're right.", "quantities": [{"quantity": "the desorption energy, in eV", "methods_and_checks": ["Plane-wave PAW DFT on slabs in the DFT code, with no zero-point terms. A learned potential proposed the structures, r²SCAN+rVV10 converged them, and any other method is a single point on those. Too few measurements were found to check this sort of step. Against the measured barrier to methyl's desorption from GaAs(001), whose face and coverage needn't be ours, r²SCAN+rVV10 was 0.37 eV too low (19% of its size). On the same structures the error was 0.26 eV (13%) in HSE06-D3(BJ), 0.36 eV (18%) in rev-vdW-DF2, 0.74 eV (38%) in RPBE. RPBE has no dispersion term, so can put a state that dispersion binds, as it does a large adsorbed molecule, far too high. The methods' agreement is therefore also counted without it."], "members": [{"member": "AlAs", "r²SCAN+rVV10": 1.2, "HSE06-D3(BJ)": 1.32, "rev-vdW-DF2": 1.36, "RPBE": 0.72}, {"member": "GaAs", "r²SCAN+rVV10": 1.17, "HSE06-D3(BJ)": 1.29, "rev-vdW-DF2": 1.32, "RPBE": 0.67}], "agreement": {"margin": 0.03, "all methods but RPBE": {"on_each_member's_sign": {"agree": 2, "disagree": 0}, "on_each_pair's_order": {"agree": 0, "disagree": 0, "too_close_to_tell": 1}}, "all methods": {"on_each_member's_sign": {"agree": 2, "disagree": 0}, "on_each_pair's_order": {"agree": 0, "disagree": 0, "too_close_to_tell": 1}}, "HSE06-D3(BJ) against r²SCAN+rVV10": {"on_each_member's_sign": {"agree": 2, "disagree": 0}, "on_each_pair's_order": {"agree": 0, "disagree": 0, "too_close_to_tell": 1}, "mean_difference": 0.12, "mean_absolute_difference_as_percent_of_the_mean_size": 10.1, "mean_absolute_difference_in_changes_between_members_as_percent_of_their_mean_size": 0.0}, "rev-vdW-DF2 against r²SCAN+rVV10": {"on_each_member's_sign": {"agree": 2, "disagree": 0}, "on_each_pair's_order": {"agree": 0, "disagree": 0, "too_close_to_tell": 1}, "mean_difference": 0.155, "mean_absolute_difference_as_percent_of_the_mean_size": 13.1, "mean_absolute_difference_in_changes_between_members_as_percent_of_their_mean_size": 33.3}, "RPBE against r²SCAN+rVV10": {"on_each_member's_sign": {"agree": 2, "disagree": 0}, "on_each_pair's_order": {"agree": 0, "disagree": 0, "too_close_to_tell": 1}, "mean_difference": -0.49, "mean_absolute_difference_as_percent_of_the_mean_size": 41.4, "mean_absolute_difference_in_changes_between_members_as_percent_of_their_mean_size": 66.7}}}]}